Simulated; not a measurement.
{"formula": "YNb2Ge2", "space_group": "I4/mmm", "property": "electric field gradients and quadrupole couplings", "method": {"name": "r²SCAN", "program": "dft", "known_error": "In our tests on 74 crystals, 83 quadrupole couplings of various elements lay typically 10% from the measured ones, and within 25% four times in five, though small ones can be far off."}, "notes": ["The gradients are for atoms at rest. Vzz is the tensor's principal value of largest size. A coupling is the size of eQVzz/h, for the isotope's tabulated quadrupole moment Q (Stone, IAEA, INDC(NDS)-0833, 2021)."], "caution": "Some of these results are doubtful; see the notes after them.", "structure": {"cell": {"a": 4.039, "c": 11.989}, "sites": [["Y", "2a", 0, 0, 0], ["Nb", "4d", 0, 0.5, 0.25], ["Ge", "4e", 0, 0, 0.3971]], "relaxed_in": "r²SCAN", "starting_structure": "a calculated one from the Open Quantum Materials Database"}, "values": {"sites": {"Y": {"Vzz_1e21_V_per_m2": -5.98, "asymmetry": 0.0}, "Nb": {"Vzz_1e21_V_per_m2": 3.31, "asymmetry": 0.0, "Vzz_axis": "along c", "isotope": "93Nb", "quadrupole_coupling_size_MHz": 25.6, "highest_NQR_line_MHz": 4.27}, "Ge": {"Vzz_1e21_V_per_m2": 5.96, "asymmetry": 0.0, "isotope": "73Ge", "quadrupole_coupling_size_MHz": 28.3, "highest_NQR_line_MHz": 4.71}}}, "ground_state": {"method": "r²SCAN", "program": "dft", "energy_above_hull_meV_per_atom": 57, "magnetic_order": "none"}, "notes_on_the_results": {"notes": ["By Löwdin's projections, Nb's d orbitals hold 4.38 electrons, and dxy + dx²−y² − (dxz + dyz)/2 − dz² is +0.14, with z along the axis of Vzz. These counts move charge from anions to cations, so they compare only between sites with like neighbours, and to about 0.03 electron. A positive imbalance makes Vzz more positive, but uneven p orbitals, which aren't counted, often outweigh it.", "At Y and Ge, a coarser mesh of k-points may change the gradient by up to a quarter, or by 0.04 × 10²¹ V/m² where it is small."]}, "run_times": {"this_property": ["r²SCAN single point with electric field gradients, 2 runs (5 atoms): 15 s (1,944 k-points) and 20 s (4,000 k-points) on 4 vCPUs (AMD EPYC).", "r²SCAN single point (5 atoms, 864 k-points): 8 s on 4 vCPUs (AMD EPYC).", "Together these used 2.9 vCPU-minutes."]}}